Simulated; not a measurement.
{"formula": "Ti4AlPN2", "space_group": "P-6m2", "property": "Bader charges", "method": {"name": "r²SCAN, with Bader's analysis of the density", "program": "our DFT code", "known_error": "In our tests on over 100 crystals, our DFT code's and VASP's mean charges of an element differed by 0.01 e in the median, and by about 0.3 e at most, in perchlorates, where our DFT code's match a calculation with all the electrons."}, "notes": ["Sites are numbered by element in the order of the structure's list, and are given only where an element's atoms differ by 0.05 e or more.", "A Bader charge is not an oxidation state: in a salt it's usually smaller, and in an alloy it also counts how the atoms share the space.", "Our own script averages the atoms' charges, and gives any maximum of the density on a bond between two like atoms of a non-metal or metalloid to those atoms.", "Electrons between the atoms, as in an electride, count as an atom's unless the density has a maximum there."], "values": {"mean_charges_e": {"Ti": 1.49, "Al": -0.85, "P": -1.36, "N": -1.88}, "charges_of_unlike_sites_e": {"Ti1": 1.59, "Ti2": 1.39}, "mean_basin_volumes_Å3": {"Ti": 9.4, "Al": 21.9, "P": 18.2, "N": 11.7}}, "structure": {"cell": {"a": 3.064, "c": 12.442}, "sites": [["Ti", "2g", 0, 0, 0.362], ["Ti", "2h", "1/3", "2/3", 0.1785], ["Al", "1a", 0, 0, 0], ["P", "1d", "1/3", "2/3", 0.5], ["N", "2i", "2/3", "1/3", 0.2673]], "relaxed_in": "r²SCAN", "starting_structure": "a calculated one from the Open Quantum Materials Database"}, "ground_state": {"method": "r²SCAN", "program": "our DFT code", "energy_above_hull_meV_per_atom": 82, "magnetic_order": "none"}, "run_times": {"this_property": ["Our DFT code, r²SCAN single point with Bader charges (8 atoms, 1,024 k-points): 22 s on 4 vCPUs (AMD EPYC)."]}}